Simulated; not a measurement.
{"formula": "CdSe", "space_group": "F-43m", "property": "band gap", "method": {"name": "HSE06, without phonons or spin–orbit coupling, but for the values that name the coupling", "program": "dft", "known_error": "In our tests on 150 semiconductors to which it gave 1 to 4 eV, HSE06 missed the measured gap by 0.3 eV on average, and was up to about 1 eV too narrow in ionic ones."}, "notes": ["The change that spin–orbit coupling makes to the gap is from HSE06 made self-consistent with it.", "In our tests on 16 gaps under 4 eV, HSE06 with the coupling was 0.2 eV narrower than measured on average, and it can be 1 eV narrower in an ionic crystal."], "structure": {"cell": {"a": 6.102}, "sites": [["Cd", "4a", 0, 0, 0], ["Se", "4c", 0.25, 0.25, 0.25]], "relaxed_in": "r²SCAN+rVV10", "starting_structure": "a calculated one from the Materials Project"}, "values": {"band_gap_eV": 1.52, "gap_type": "direct", "valence_top_at": "Γ", "conduction_bottom_at": "Γ", "least_direct_gap_eV": 1.52, "band_gap_with_spin_orbit_eV": 1.39, "least_direct_gap_with_spin_orbit_eV": 1.39}, "measured": ["The measured band gap is 1.75 eV, at 10 K, on a film, taken here to be of the form with space group F-43m (Samarth et al., Applied Physics Letters, 1989).", "A measured gap includes the effects of vibrations and of spin–orbit coupling, which usually narrow it, and an optical one is lower again by the exciton's binding. Where the gap is indirect, a value that isn't said to be direct or indirect may be the lowest direct gap.", "Measured: band gap 1.7 eV (zincblende, 300 K).", "Measured: band gap 1.7 eV (sphalerite, 300 K, direct).", "Measured: band gap 1.67 eV (zincblende)."], "ground_state": {"method": "r²SCAN+rVV10", "program": "dft", "energy_above_hull_meV_per_atom": 0, "band_gap_eV": 1.02, "magnetic_order": "none"}, "run_times": {"this_property": ["HSE06 single point with band energies (2 atoms, 7×7×7 k-mesh, bands at 1 k-point): 20 s on 16 vCPUs (Intel Xeon).", "r²SCAN+SOC single point with band energies (2 atoms, 5×5×5 k-mesh, with a search for the band edges): 8 s on 4 vCPUs (Intel Xeon).", "HSE06+SOC single point (2 atoms, 7×7×7 k-mesh): 33 s on 16 vCPUs (Intel Xeon).", "r²SCAN single point, 2 runs (2 atoms): 1 s (6×6×6 k-mesh) and 3 s (9×9×9 k-mesh) on 4 vCPUs.", "r²SCAN single point with band energies, 2 runs (2 atoms, 6×6×6 k-mesh): 2 s (bands at 2 k-points) and 3 s (bands at 45 k-points) on 4 vCPUs (Intel Xeon).", "Together these used 15 vCPU-minutes."]}}